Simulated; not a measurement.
{"material": "Pd(001) on ZrN(110) (rock salt structure)", "family": "metal films on ceramics with which they would react", "design": {"metal": "Pd(001)", "substrate": "ZrN(110)"}, "interface": "Pd(001) on ZrN(110) (rock salt structure)", "metal_structure": "fcc", "model": "A clean film on a clean face, at 0 K. It is strained to a common cell with at least six of its atoms to a layer, and never to a smaller one or a multiple of that, even where the two lattices match, so it usually meets the face at many different sites. The work of adhesion is the work to part them, or twice the metal's surface energy if that is less. The contact angle follows from it by the Young–Dupré equation.", "method": "r²SCAN+rVV10 with PAW at 450 eV, in the DFT code. The learned potential PET-MAD searched for the face's reconstruction and the film's placing, and DFT relaxed the lowest that it found, with the ceramic's lower half held and the film's outer layers rigid. There is no dipole correction. Each material's crystal and surface energy, and an insulator's band edges, were calculated once beforehand, and aren't among this design's timed runs.", "check_against_measurements": {"summary": "This method failed its check. On 45 pairs that would react, changes in the work of adhesion were 1.3 J/m² from those of liquid drops, mostly read at second hand, where 0.45 was allowed and predicting none gives 0.94. Under half of the large changes had the right sign. The drops' works were divided by 0.78, for temperature. A real drop lies on the products of its reaction, while this film lies on the unreacted crystal. The angle was not scored, and the height and any barrier are unchecked.", "properties": {}}, "work_of_adhesion_J_per_m2": 3.97, "work_to_part_J_per_m2": 3.97, "work_to_part_before_sides_relax_J_per_m2": 4.43, "work_to_part_by_PET_MAD_J_per_m2": 3.58, "given_back_as_sides_relax_J_per_m2": {"film": 0.24, "ceramic": 0.21}, "contact_angle_degrees": 27, "metal_surface_energy_J_per_m2": 2.1, "ceramic_surface_energy_mean_of_both_faces_J_per_m2": 3.06, "first_layer_above_highest_ceramic_atom_angstrom": 1.98, "first_layer_to_nearest_ceramic_atom": {"Pd–Zr": {"least_angstrom": 2.59, "mean_angstrom": 2.73, "film_atoms": 6, "film_atoms_near_the_least": 6, "near_means_within_angstrom": 0.35}, "Pd–N": {"least_angstrom": 2.13, "mean_angstrom": 2.83, "film_atoms": 6, "film_atoms_near_the_least": 3, "near_means_within_angstrom": 0.35}}, "in_the_top_angstrom_of_a_cell_of_the_bare_face": "1 N and 1 Zr", "area_angstrom2": 44.4, "film_principal_strains": [0.0186, -0.0397], "angle_as_laid_between_film_shortest_in_plane_bond_and_face_shortest_repeat_degrees": 35.3, "k_mesh": [5, 3, 1], "structure_relaxed_by_PET_MAD": {"cell_angstrom": [[3.237, 4.577, 0.0], [-6.473, 4.577, 0.0], [0.0, 0.0, 27.23]], "elements": ["Zr", "Zr", "Zr", "N", "N", "N", "Zr", "Zr", "Zr", "N", "N", "N", "Zr", "Zr", "Zr", "N", "N", "N", "Zr", "Zr", "Zr", "N", "N", "N", "Zr", "Zr", "Zr", "N", "N", "N", "Zr", "Zr", "Zr", "N", "N", "N", "Pd", "Pd", "Pd", "Pd", "Pd", "Pd", "Pd", "Pd", "Pd", "Pd", "Pd", "Pd", "Pd", "Pd", "Pd", "Pd", "Pd", "Pd", "Pd", "Pd", "Pd", "Pd", "Pd", "Pd"], "positions_angstrom": [[-1.617, 6.868, 5.529], [1.619, 2.29, 5.529], [-1.617, 2.29, 5.529], [-1.617, 4.578, 5.5], [-4.854, 4.578, 5.5], [1.619, 4.578, 5.5], [-3.235, 4.578, 6.931], [-6.472, 4.578, 6.931], [0.001, 4.578, 6.931], [-3.236, 6.867, 6.994], [0.001, 2.29, 6.994], [-3.236, 2.29, 6.994], [-1.618, 6.866, 8.634], [1.618, 2.289, 8.634], [-1.618, 2.289, 8.634], [-1.618, 4.577, 8.634], [-4.855, 4.577, 8.634], [1.618, 4.577, 8.634], [-3.239, 4.582, 10.265], [-0.004, 0.0, 10.272], [-0.002, 4.579, 10.26], [-3.241, 6.867, 10.268], [0.007, 2.287, 10.26], [-3.241, 2.291, 10.256], [-1.623, 6.881, 11.936], [-4.862, 6.858, 11.953], [-1.618, 2.287, 11.922], [-1.627, 4.58, 11.952], [-4.865, 4.58, 11.988], [1.631, 4.574, 11.968], [-3.23, 4.591, 13.596], [-0.009, -0.014, 13.654], [-0.002, 4.572, 13.52], [-3.234, 6.873, 13.354], [-0.012, 2.273, 13.343], [-3.231, 2.308, 13.315], [0.136, 7.017, 15.449], [2.929, 6.648, 15.525], [-1.532, 9.272, 15.758], [1.767, 9.388, 15.67], [4.576, 8.844, 15.741], [0.109, 11.546, 15.551], [0.263, 9.575, 17.838], [2.508, 8.096, 17.83], [4.725, 6.696, 17.695], [-1.378, 7.272, 17.719], [0.858, 5.887, 17.793], [3.081, 4.414, 17.774], [0.591, 7.747, 19.784], [2.749, 6.221, 19.784], [-1.566, 9.273, 19.784], [2.21, 10.036, 19.784], [4.367, 8.51, 19.784], [0.052, 11.561, 19.784], [0.322, 9.654, 21.73], [2.479, 8.129, 21.73], [4.637, 6.603, 21.73], [-1.297, 7.366, 21.73], [0.861, 5.84, 21.73], [3.019, 4.314, 21.73]]}, "structure_relaxed_by_DFT": {"cell_angstrom": [[3.237, 4.577, 0.0], [-6.473, 4.577, 0.0], [0.0, 0.0, 27.23]], "elements": ["Zr", "Zr", "Zr", "N", "N", "N", "Zr", "Zr", "Zr", "N", "N", "N", "Zr", "Zr", "Zr", "N", "N", "N", "Zr", "Zr", "Zr", "N", "N", "N", "Zr", "Zr", "Zr", "N", "N", "N", "Zr", "Zr", "Zr", "N", "N", "N", "Pd", "Pd", "Pd", "Pd", "Pd", "Pd", "Pd", "Pd", "Pd", "Pd", "Pd", "Pd", "Pd", "Pd", "Pd", "Pd", "Pd", "Pd", "Pd", "Pd", "Pd", "Pd", "Pd", "Pd"], "positions_angstrom": [[-1.617, 6.868, 5.529], [1.619, 2.29, 5.529], [-1.617, 2.29, 5.529], [-1.617, 4.578, 5.5], [-4.854, 4.578, 5.5], [1.619, 4.578, 5.5], [-3.235, 4.578, 6.931], [-6.472, 4.578, 6.931], [0.001, 4.578, 6.931], [-3.236, 6.867, 6.994], [0.001, 2.29, 6.994], [-3.236, 2.29, 6.994], [-1.618, 6.866, 8.634], [1.618, 2.289, 8.634], [-1.618, 2.289, 8.634], [-1.618, 4.577, 8.634], [-4.855, 4.577, 8.634], [1.618, 4.577, 8.634], [-3.239, 4.579, 10.273], [-0.004, -0.002, 10.284], [0.001, 4.577, 10.267], [-3.241, 6.865, 10.256], [0.001, 2.287, 10.25], [-3.239, 2.289, 10.248], [-1.622, 6.874, 11.918], [-4.865, 6.859, 11.93], [-1.616, 2.288, 11.913], [-1.624, 4.578, 11.922], [-4.863, 4.579, 11.954], [1.625, 4.576, 11.936], [-3.236, 4.596, 13.558], [-0.008, -0.018, 13.598], [0.001, 4.574, 13.506], [-3.239, 6.869, 13.315], [-0.012, 2.275, 13.31], [-3.236, 2.304, 13.279], [0.134, 7.01, 15.4], [2.879, 6.57, 15.486], [-1.53, 9.246, 15.717], [1.766, 9.382, 15.624], [4.524, 8.771, 15.719], [0.103, 11.534, 15.512], [0.276, 9.627, 17.772], [2.497, 8.104, 17.772], [4.678, 6.661, 17.652], [-1.332, 7.288, 17.68], [0.892, 5.892, 17.726], [3.074, 4.36, 17.697], [0.598, 7.747, 19.702], [2.756, 6.221, 19.702], [-1.56, 9.273, 19.702], [2.216, 10.036, 19.702], [4.374, 8.51, 19.702], [0.058, 11.561, 19.702], [0.328, 9.654, 21.648], [2.486, 8.128, 21.648], [4.644, 6.603, 21.648], [-1.29, 7.366, 21.648], [0.868, 5.84, 21.648], [3.025, 4.314, 21.648]]}, "notes_on_the_results": {"warnings": ["Relaxed from where they part, the two sides would give 4.10 J/m². The work to part is less, since a side lies lower when it's relaxed as it was first made.", "By PET-MAD's energies of known phases, these two would react, by 0.05 eV an atom. This is their contact before any new phase has grown."]}, "run_times": ["search of a film's placings with PET-MAD (60 atoms): 52 s on 16 vCPUs (AMD EPYC).", "r²SCAN+rVV10 relaxation of a slab, 5 runs (24 to 60 atoms): 53 to 239 s each on 16 vCPUs (Intel Xeon)."]}